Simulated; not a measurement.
{"formula": "RbYb(SO4)2", "space_group": "P2/c", "property": "Bader charges", "method": {"name": "r²SCAN, with Bader's analysis of the density", "program": "our DFT code", "known_error": "In our tests on over 100 crystals, our DFT code's and VASP's mean charges of an element differed by 0.01 e in the median, and by about 0.3 e at most, in perchlorates, where our DFT code's match a calculation with all the electrons."}, "notes": ["A Bader charge is not an oxidation state: in a salt it's usually smaller, and in an alloy it also counts how the atoms share the space.", "Our own script averages the atoms' charges, and gives any maximum of the density on a bond between two like atoms of a non-metal or metalloid to those atoms.", "The values leave out spin–orbit coupling.", "The remaining notes are on the crystal's structure and ground state.", "r²SCAN binds trivalent Yb too weakly, by about 0.6 eV for each Yb atom beyond its usual error, and divalent YbCl₂ by 0.4, in our tests against measurement. It also puts Yb's filled 4f levels too high, which narrows the gap of a compound of divalent Yb or closes it.", "Beside the open 4f shell of trivalent Ce, Eu or Yb, the gap in r²SCAN usually opens at the 4f levels, and was 4 to 8 times too narrow in our tests on five oxides.", "r²SCAN can choose the wrong magnetic order, or give one to a crystal that really has none."], "caution": "The crystal's structure or ground state is in some doubt; see the notes after the results.", "values": {"mean_charges_e": {"Rb": 0.92, "Yb": 2.28, "S": 4.08, "O": -1.42}, "mean_basin_volumes_Å3": {"Rb": 26.2, "Yb": 11.8, "S": 3.5, "O": 15.6}}, "structure": {"cell": {"a": 8.791, "b": 5.093, "c": 7.64, "beta": 95.54}, "sites": [["Rb", "2e", 0, 0.187, 0.25], ["Yb", "2f", 0.5, 0.1009, 0.25], ["S", "4g", 0.2855, 0.3229, 0.8431], ["O", "4g", 0.1433, 0.3143, 0.9236], ["O", "4g", 0.2815, 0.1524, 0.6846], ["O", "4g", 0.3239, 0.4043, 0.2982], ["O", "4g", 0.4185, 0.2091, 0.9593]], "relaxed_in": "r²SCAN", "starting_structure": "a guess, made by putting other elements into another crystal's structure, and relaxing or resizing it with learned potentials"}, "ground_state": {"method": "r²SCAN", "program": "our DFT code", "energy_above_hull_meV_per_atom": 0, "magnetic_order": "ferromagnetic", "kind_of_order_is_decided_in_this_method": false}, "notes_on_the_results": {"notes": ["The remaining notes are on the crystal's structure and ground state.", "The magnetic order is undecided, since the lowest states are too close to rank with confidence."]}, "run_times": {"this_property": ["Our DFT code, r²SCAN single point with Bader charges (24 atoms, 120 k-points, spin-polarised): 77 s on 16 vCPUs (AMD EPYC)."]}}